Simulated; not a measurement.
{"defect": "Sb in place of Si", "place": "1.2 Å into the amorphous Si₄O₅N₂ from interface 2, Si(001) under Si₄O₅N₂", "stack": "Si₄O₅N₂ on Si(001)", "series": ["an impurity on one Si site of amorphous Si₄O₅N₂ (at atom Si168) in a stack of Si₄O₅N₂ on Si(001), by its element"], "model": "The clean cell has 236 atoms and is 11.5 × 11.5 Å in the plane. It repeats 18 Å of Si and 11 Å of amorphous Si₄O₅N₂, with no vacuum. In the plane the Si has r²SCAN's lattice constant (a = 5.444 Å). The film is one small, fully bonded network of about 2.4 g/cm³, which stands in for the glass. The channel's atoms with one, two and three bonds to O or N number 4, 4 and 1 at interface 1, and 4, 5 and 3 at interface 2. The cell is one of 48 networks that were annealed by switching bonds under a model of springs, with six H atoms on chosen sorts of site. The learned potential PET-MAD relaxed the lowest, and r²SCAN chose among eight for a low energy, a clean gap, a small field in the channel and a usual density. The cell was aged until 47 anneals and pushes with PET-MAD proposed nothing that r²SCAN put 0.01 eV lower. r²SCAN then relaxed its atoms and its period. A real interface has many local structures, and this is only one.", "method": "Plane-wave PAW DFT in our DFT code, with waves that fade out about a cutoff of 510 eV and end at 561, the one k-point (¼, ¼, ¼) and 0.01 eV of Gaussian smearing. The meta-GGA r²SCAN and the screened hybrid HSE06 each relaxed all the atoms, at a fixed lattice. The learned potential PET-MAD, which knows no charge, relaxed 81 starts near this site and proposed 28 forms. Rough neutral single points, and then the relaxed states' orbitals, suggested which charges could be stable with the Fermi level between about -1.6 and 2.7 eV on HSE06's scale below. No charge past ±4 was tried, nor past ±2 in a cell that differs from the clean one only by an O atom or an added H. r²SCAN relaxed the likeliest forms, and some that were built by rule, with the charge +1, 0 or −1. In each charge that it held, it also relaxed any new form among the lowest two that another learned potential found from those forms and 32 or more distortions. That search had two rounds, whose starts and forms are counted together, repeats included. The second had more and other distortions, and handed up to twice as many forms to r²SCAN. HSE06 relaxed the lowest of them and further starts, with the charge +1, 0 or −1. Each charge's lowest state was then solved again, in every functional, with a free spin and a search for lower electronic states. A charge counts only if it stays at the defect. Its periodic images are removed by this study's own solution of Komsa and Pasquarello's model, with a Gaussian charge and a fitted dipole between layers of calculated permittivity, lined up at the far atoms. As a check, HSE06 relaxed each state again in a cell of twice the area, without that search. A layer's band edges are calculated apart, in the same functional on a k-mesh, and lined up by the potential at its inner atoms. They are the bulk material's, and lack a thin layer's confinement, though a monolayer's are those of the lone sheet. A crystal's have r²SCAN's shift from spin–orbit coupling, which nothing else has, and a glass's lie in the tails of its bands. No energy has vibrations or temperature.", "known_errors": "Against 10 measured levels of dangling bonds at Si and SiC under SiO₂, HSE06 was 0.58 eV off on average (28% of the gap). That failed our check, as it did no better between like cases than predicting no change. On Si its +1/0 levels were on average 0.31 eV too low (28%), and its 0/−1 levels 0.13 eV too high (12%). On SiC those of a C adatom over a second-layer C, which may not be the measured centre, were 2.01 eV too high (62%). Against 46 measured levels of main-group defects in bulk crystals, placed in the middle of such stacks' channels, HSE06 gave a value for 43, and was 0.13 eV off on average (7% of the gap). That missed our marks, but beat predicting no change between like cases. Against 24 measured levels of transition metals placed likewise, HSE06 was 0.18 eV off on average (13% of the gap). That passed our check. Against 9 measured levels in insulators, which are less surely assigned, HSE06 gave a value for 7, and was 0.54 eV off on average (8% of the insulator's calculated gap), mostly too low. That missed our marks, but beat predicting no change between like cases. Against 36 measured valence offsets at insulators, HSE06 was 0.73 eV off on average (36% of their size), mostly too low. That missed our marks, but beat predicting no change between like cases. HSE06's isotropic hyperfine couplings were a median of 22% from 9 measured ones. That missed our marks, but beat predicting no change between like cases. A 4×4 k-mesh moved r²SCAN's formation energies of seven defects by up to 0.03 eV (about 1%) in a stack on Si that is 12 Å wide, and a Si vacancy's by 0.18 eV (about 5%) in one of 11 Å. The search for forms had one round unless the method says two, and it can miss a lower one, above all in a glass. After one round, a harder search put some charge over 0.1 eV lower in r²SCAN in 18 of 70 random defects, by 0.55 eV on average (19% of those formation energies) and up to 1.3. After two, a third round did so in 8 of 50 others, by 0.47 eV on average (23% of those formation energies) and up to 1.0. A state with fewer than two unpaired electrons had our DFT code's light search for lower electronic states, and its standard one lowered none of 180 such states. In 139 defects, VASP's r²SCAN levels on the same structures differed by 0.02 eV on average (0.8% of the first layer's HSE06 gap).", "notes": ["In charge 0 and −1 the atoms ended in different forms in HSE06 and r²SCAN, so part of their difference is one of structure.", "A cell of twice the area moves HSE06's energy of charge +1 by -0.16 eV and 0 by -0.19 eV, so the values aren't converged to better than that.", "The defect may have further levels in its own layer's wider gap, since a charge whose orbital lies in the bands of Si can't be kept on it here."], "conventions": "Edges, levels and orbitals count from each functional's own valence edge of Si, where that layer comes nearest to the defect. A formation energy has the Fermi level there, and exchanges atoms with rhombohedral Sb and Si. A solid element has its r²SCAN structure, a dense k-mesh, and no spin unless it's Cr, Mn, Fe, Co or Ni. Atoms keep their numbers in the clean stack. The near atoms' places count from the defect's centre, with z across the layers. Each is at its periodic image nearest that, so a bond may cross the cell's edge. An IAO charge is an atom's charge in our DFT code's intrinsic atomic orbitals. A distortion includes any shift of whole layers against each other, which so small a cell can exaggerate.", "the_site_in_the_clean_stack_in_HSE06": {"atoms": [{"atom": "Si168", "bonds_angstrom": ["O 1.595", "O 1.607", "O 1.609", "N 1.722"], "bond_angles_degrees": [102.7, 105.7, 108.7, 110.3, 113.8, 115.6], "iao_charge": 1.76}]}, "band_edges_eV": {"HSE06": {"Si": {"valence": 0.0, "conduction": 1.13}, "amorphous Si₄O₅N₂": {"valence": -2.25, "conduction": 3.75}}, "HISS": {"Si": {"valence": 0.0, "conduction": 1.41}, "amorphous Si₄O₅N₂": {"valence": -2.59, "conduction": 4.28}}, "TASK": {"Si": {"valence": 0.0, "conduction": 1.0}, "amorphous Si₄O₅N₂": {"valence": -2.17, "conduction": 4.45}}, "r²SCAN": {"Si": {"valence": 0.0, "conduction": 0.76}, "amorphous Si₄O₅N₂": {"valence": -1.85, "conduction": 3.19}}, "G₀W₀ from HSE06, in the bulk crystal, on HSE06's scale, with no like correction to the defect's levels": {"known_error": "G₀W₀'s edges aren't shown to be better than the hybrids'. It has no vertex terms or vibrations, its gap of Si is 1.41 eV, or 26% over the 1.12 measured at room temperature, and a start from r²SCAN made seven crystals' gaps 6 to 15% narrower.", "Si": {"valence": -0.55, "conduction": 0.86}}}, "lowest held charges as the Fermi level rises through the gap of Si": {"HSE06": ["+1", "0", "−1"], "HISS": ["+1", "0"], "TASK": ["+1", "0", "−1"], "r²SCAN": ["+1", "0", "−1"]}, "charge_transition_levels": [{"charges": "+1/0", "eV": {"HSE06": 0.85, "HISS": 1.12, "TASK": 0.64, "r²SCAN": 0.52}, "against Si": {"in the gap": ["HSE06", "HISS", "TASK", "r²SCAN"]}, "in_HSE06": {"both_charges_can_be_the_lowest": true, "mass_weighted_distortion_angstrom_root_u": 3.6, "from the edges of Si, eV": {"over_valence": 0.85, "under_conduction": 0.27}, "from the edges of amorphous Si₄O₅N₂, eV": {"over_valence": 3.1, "under_conduction": 2.9}, "at the fixed atoms of charge +1": {"vertical_level_eV": 1.21, "relaxation_energy_eV": 0.36}, "at the fixed atoms of charge 0": {"vertical_level_eV": 0.35, "relaxation_energy_eV": 0.5}, "eV in a cell of twice the area": 0.82}}, {"charges": "0/−1", "eV": {"HSE06": 1.03, "HISS": 1.51, "TASK": 0.65, "r²SCAN": 0.74}, "against Si": {"in the gap": ["HSE06", "TASK", "r²SCAN"], "over the conduction edge": ["HISS"]}, "in_HSE06": {"both_charges_can_be_the_lowest": true, "mass_weighted_distortion_angstrom_root_u": 13.7, "note": "The two charges differ in their bonds, so the distortion and any relaxation energy include that rebonding, which may have a barrier.", "from the edges of Si, eV": {"over_valence": 1.03, "under_conduction": 0.1}, "from the edges of amorphous Si₄O₅N₂, eV": {"over_valence": 3.28, "under_conduction": 2.72}, "at the fixed atoms of charge −1": {"vertical_level_eV": 0.5, "relaxation_energy_eV": 0.53}, "eV in a cell of twice the area": 1.21}}], "U = E(q+1) + E(q−1) − 2E(q), in eV, by q": {"0": {"HSE06": 0.17, "HISS": 0.39, "TASK": 0.02, "r²SCAN": 0.22}}, "charge_states": [{"charge": "+1", "formation_energy_eV": {"HSE06": 4.18, "HISS": 4.16, "r²SCAN": 4.41}, "in_HSE06": {"net_spin_moment_mu_B": 0, "atoms": [{"atom": "Sb237", "bonds_angstrom": {"O210": 1.931, "N133": 1.986, "Si1": 2.634, "Si7": 2.734}, "bond_angles_degrees": [97.4, 101.1, 108.9, 113.7, 114.8, 119.1], "iao_charge": 1.16}, {"atom": "Si1", "bonds_angstrom": {"O225": 1.603, "N142": 1.712, "Si11": 2.372, "Sb237": 2.634}, "bond_angles_degrees": [94.3, 102.9, 106.4, 113.4, 115.4, 120.8], "iao_charge": 0.97, "iao_charge_in_the_clean_stack": 0.99}, {"atom": "Si13", "bonds_angstrom": {"O225": 1.663, "Si4": 2.287, "Si21": 2.306, "Si25": 2.321}, "bond_angles_degrees": [94.5, 106.8, 108.1, 112.8, 115.5, 117.0], "iao_charge": 0.44, "iao_charge_in_the_clean_stack": -0.18}, {"atom": "Si7", "bonds_angstrom": {"O201": 1.6, "O193": 1.618, "Si17": 2.366, "Sb237": 2.734}, "bond_angles_degrees": [93.6, 107.3, 110.5, 111.0, 112.3, 119.2], "iao_charge": 1.09, "iao_charge_in_the_clean_stack": 1.08}, {"atom": "Si18", "bonds_angstrom": {"O201": 1.659, "Si21": 2.367, "Si9": 2.399, "Si27": 2.442}, "bond_angles_degrees": [94.6, 103.5, 105.3, 109.7, 115.4, 128.8], "iao_charge": 0.46, "iao_charge_in_the_clean_stack": -0.18}], "new_bonds_angstrom": {"Si1–Sb237": 2.63, "Si7–Sb237": 2.73, "Si13–O225": 1.66, "Si18–O201": 1.66, "N133–Sb237": 1.99, "O210–Sb237": 1.93}, "broken_bonds_angstrom": {"Si1–Si13": 3.09, "Si7–Si18": 3.15}, "largest_move_of_a_host_atom_angstrom": {"within 5 Å": 2.17, "beyond": 0.27}, "included_correction_for_periodic_images_eV": 0.06, "near_atoms_angstrom": {"Sb237": [0.03, 0.18, 0.08], "O210": [0.15, -0.8, -1.58], "N133": [0.43, 1.98, -0.65], "Si1": [2.06, -0.17, 1.72], "Si7": [-2.3, 0.08, 1.51], "O225": [1.47, -1.52, 2.36], "O201": [-2.03, -1.41, 2.03], "Si152": [-0.59, -1.79, -2.63], "Si172": [-0.68, 3.2, -0.22], "Si159": [1.78, 2.18, -1.71], "O228": [2.87, 1.07, -1.28], "O236": [-1.83, -2.49, -1.84], "N123": [-2.25, 2.75, -0.69], "O193": [-3.59, 0.11, 0.53], "O233": [-0.77, 3.34, 1.39], "N142": [3.58, -0.38, 0.97], "Si181": [3.85, -0.1, -0.74], "Si11": [1.73, 1.53, 3.34], "Si17": [-2.25, 1.5, 3.41], "Si18": [-2.05, -2.56, 3.23], "Si13": [1.62, -2.51, 3.68], "Si9": [-1.32, -4.35, 1.81], "Si4": [1.74, -4.44, 2.45], "Si21": [-0.35, -2.33, 4.87], "Si25": [3.59, -2.3, 4.88], "Si27": [-4.11, -2.37, 4.52]}}, "change of HSE06's formation energy in a cell of twice the area, eV": -0.16, "higher_forms_without_the_electronic_search": {"r²SCAN": [{"eV_higher": 0.41, "net_spin_moment_mu_B": 0, "new_bonds_angstrom": {"Si7–Sb237": 2.77, "Si18–O201": 1.67, "N133–Sb237": 1.99, "O210–Sb237": 1.91, "O225–Sb237": 1.92}, "broken_bonds_angstrom": {"Si7–Si18": 3.13}}, {"eV_higher": 0.7, "net_spin_moment_mu_B": 0, "new_bonds_angstrom": {"Si7–Sb237": 2.77, "Si17–O201": 1.69, "N133–Sb237": 2.01, "O210–Sb237": 1.92, "O225–Sb237": 1.92}, "broken_bonds_angstrom": {"Si7–Si17": 3.08}}]}}, {"charge": "0", "formation_energy_eV": {"HSE06": 5.03, "HISS": 5.28, "r²SCAN": 4.93}, "in_HSE06": {"net_spin_moment_mu_B": 1, "atoms": [{"atom": "Sb237", "bonds_angstrom": {"O210": 2.033, "N133": 2.044, "Si1": 2.628, "Si7": 2.717}, "bond_angles_degrees": [91.8, 95.0, 105.8, 107.1, 115.6, 132.6], "iao_charge": 0.94}, {"atom": "Si1", "bonds_angstrom": {"O225": 1.612, "N142": 1.732, "Si11": 2.366, "Sb237": 2.628}, "bond_angles_degrees": [94.2, 104.7, 109.0, 111.1, 115.6, 119.0], "iao_charge": 0.92, "iao_charge_in_the_clean_stack": 0.99}, {"atom": "Si13", "bonds_angstrom": {"O225": 1.647, "Si4": 2.288, "Si21": 2.308, "Si25": 2.318}, "bond_angles_degrees": [95.0, 107.0, 107.9, 112.6, 115.2, 117.0], "iao_charge": 0.46, "iao_charge_in_the_clean_stack": -0.18}, {"atom": "Si7", "bonds_angstrom": {"O201": 1.618, "O193": 1.64, "Si17": 2.352, "Sb237": 2.717}, "bond_angles_degrees": [90.8, 105.3, 107.6, 110.6, 117.3, 120.7], "iao_charge": 0.97, "iao_charge_in_the_clean_stack": 1.08}, {"atom": "Si18", "bonds_angstrom": {"O201": 1.639, "Si21": 2.367, "Si9": 2.398, "Si27": 2.448}, "bond_angles_degrees": [95.8, 103.4, 104.9, 109.9, 115.3, 128.2], "iao_charge": 0.48, "iao_charge_in_the_clean_stack": -0.18}], "new_bonds_angstrom": {"Si1–Sb237": 2.63, "Si7–Sb237": 2.72, "Si13–O225": 1.65, "Si18–O201": 1.64, "N133–Sb237": 2.04, "O210–Sb237": 2.03}, "broken_bonds_angstrom": {"Si1–Si13": 3.11, "Si7–Si18": 3.17}, "largest_move_of_a_host_atom_angstrom": {"within 5 Å": 2.14, "beyond": 0.26}, "hirshfeld_spins": {"Sb237": 0.27, "Si7": 0.18, "O210": 0.11, "Si1": 0.08}, "hyperfine_couplings_MHz": [{"atom": "Sb237", "isotope": "Sb-121", "isotropic": 3130.0, "principal_values": [2951.9, 3030.2, 3408.0]}, {"atom": "Si7", "isotope": "Si-29", "isotropic": -228.0, "principal_values": [-272.8, -207.6, -203.5]}, {"atom": "O210", "isotope": "O-17", "isotropic": -98.3, "principal_values": [-137.4, -79.3, -78.2]}, {"atom": "Si17", "isotope": "Si-29", "isotropic": -69.8, "principal_values": [-86.2, -62.9, -60.4]}], "localised_orbitals": [{"eV": 0.51, "spin": "up", "filling": 1.0, "share_on_the_near_atoms": 0.69, "largest_shares": {"Sb237": 0.24, "Si7": 0.16, "O210": 0.1, "Si1": 0.08}}], "included_correction_for_periodic_images_eV": 0.0, "near_atoms_angstrom": {"Sb237": [0.0, 0.0, 0.0], "O210": [0.36, -0.77, -1.85], "N133": [0.43, 1.89, -0.64], "Si1": [2.01, -0.13, 1.69], "Si7": [-2.24, 0.16, 1.52], "O225": [1.49, -1.48, 2.39], "O201": [-2.01, -1.35, 2.07], "Si172": [-0.65, 3.13, -0.2], "Si159": [1.75, 2.13, -1.7], "Si152": [-0.5, -1.8, -2.72], "O228": [2.89, 1.05, -1.31], "O236": [-1.72, -2.48, -1.85], "N123": [-2.24, 2.75, -0.69], "O193": [-3.58, 0.14, 0.58], "O233": [-0.77, 3.35, 1.41], "N142": [3.57, -0.35, 0.98], "Si181": [3.86, -0.1, -0.72], "Si11": [1.73, 1.55, 3.34], "Si17": [-2.29, 1.51, 3.45], "Si18": [-2.04, -2.5, 3.24], "Si13": [1.62, -2.48, 3.7], "Si9": [-1.31, -4.3, 1.83], "Si4": [1.74, -4.4, 2.47], "Si21": [-0.35, -2.3, 4.88], "Si25": [3.6, -2.27, 4.89], "Si27": [-4.11, -2.32, 4.53]}}, "change of HSE06's formation energy in a cell of twice the area, eV": -0.19, "higher_forms_without_the_electronic_search": {"HSE06": [{"eV_higher": 0.04, "net_spin_moment_mu_B": 1, "new_bonds_angstrom": {"Si7–Sb237": 2.75, "Si18–O201": 1.64, "N133–Sb237": 2.03, "O210–Sb237": 2.0, "O225–Sb237": 1.95}, "broken_bonds_angstrom": {"Si7–Si18": 3.13}}, {"eV_higher": 0.27, "net_spin_moment_mu_B": 1, "new_bonds_angstrom": {"Si18–O201": 1.67, "N133–Sb237": 2.05, "O210–Sb237": 1.95, "O225–Sb237": 1.94}, "broken_bonds_angstrom": {"Si7–Si18": 2.84}}], "r²SCAN": [{"eV_higher": 0.28, "net_spin_moment_mu_B": 1, "new_bonds_angstrom": {"Si18–O201": 1.67, "N133–Sb237": 2.06, "O210–Sb237": 1.96, "O225–Sb237": 1.95}, "broken_bonds_angstrom": {"Si7–Si18": 2.84}}, {"eV_higher": 0.39, "net_spin_moment_mu_B": 1, "new_bonds_angstrom": {"Si7–Sb237": 2.77, "Si17–O201": 1.66, "N133–Sb237": 2.07, "O210–Sb237": 1.97, "O225–Sb237": 1.96}, "broken_bonds_angstrom": {"Si7–Si17": 3.08}}, {"eV_higher": 0.52, "net_spin_moment_mu_B": 1, "new_bonds_angstrom": {"Si17–O201": 1.69, "N133–Sb237": 2.06, "O210–Sb237": 1.97, "O225–Sb237": 1.95}, "broken_bonds_angstrom": {"Si7–Si17": 2.73}}]}}, {"charge": "−1", "formation_energy_eV": {"HSE06": 6.06, "HISS": 6.79, "r²SCAN": 5.67}, "in_HSE06": {"net_spin_moment_mu_B": 0, "atoms": [{"atom": "Sb237", "bonds_angstrom": {"O225": 1.934, "O210": 1.966, "N133": 2.063}, "bond_angles_degrees": [89.5, 94.2, 95.2], "iao_charge": 1.48}, {"atom": "Si7", "bonds_angstrom": {"O201": 1.666, "O193": 1.688, "Si17": 2.354}, "bond_angles_degrees": [101.4, 105.3, 113.8], "iao_charge": 0.76, "iao_charge_in_the_clean_stack": 1.08}, {"atom": "Si18", "bonds_angstrom": {"O201": 1.657, "Si21": 2.346, "Si9": 2.366, "Si27": 2.459}, "bond_angles_degrees": [98.6, 99.4, 106.9, 107.4, 113.2, 130.6], "iao_charge": 0.42, "iao_charge_in_the_clean_stack": -0.18}], "new_bonds_angstrom": {"Si18–O201": 1.66, "N133–Sb237": 2.06, "O210–Sb237": 1.97, "O225–Sb237": 1.93}, "broken_bonds_angstrom": {"Si7–Si18": 2.72}, "largest_move_of_a_host_atom_angstrom": {"within 5 Å": 2.08, "beyond": 0.3}, "localised_orbitals": [{"eV": 0.58, "spin": "both", "filling": 1.0, "share_on_the_near_atoms": 0.27, "largest_shares": {"Si7": 0.21, "Si36": 0.1, "Si17": 0.07, "Si27": 0.07}}], "included_correction_for_periodic_images_eV": 0.02, "near_atoms_angstrom": {"Sb237": [-0.59, 0.08, -0.25], "O225": [0.82, -0.63, 0.87], "O210": [0.21, -0.83, -1.8], "N133": [0.37, 1.88, -0.62], "Si1": [1.99, -0.43, 1.95], "O201": [-1.95, -1.31, 2.05], "Si159": [1.71, 2.07, -1.65], "Si172": [-0.67, 3.15, -0.18], "O228": [2.84, 1.0, -1.24], "Si152": [-0.55, -1.86, -2.76], "N123": [-2.25, 2.74, -0.68], "O236": [-1.8, -2.54, -1.94], "N142": [3.5, -0.47, 1.08], "O233": [-0.78, 3.32, 1.43], "Si181": [3.77, -0.17, -0.62], "O193": [-3.75, 0.08, 0.81], "Si7": [-3.23, -0.3, 2.37], "Si18": [-1.89, -2.53, 3.17], "Si17": [-2.31, 1.53, 3.54], "Si9": [-1.24, -4.32, 1.76], "Si21": [-0.2, -2.24, 4.77], "Si27": [-4.03, -2.08, 4.3]}}, "change of HSE06's formation energy in a cell of twice the area, eV": 0.0, "higher_forms_without_the_electronic_search": {"HSE06": [{"eV_higher": 0.07, "net_spin_moment_mu_B": 0, "new_bonds_angstrom": {"N133–Sb237": 2.09, "O201–Sb237": 2.08, "O210–Sb237": 2.11, "O225–Sb237": 1.98}}], "r²SCAN": [{"eV_higher": 0.06, "net_spin_moment_mu_B": 0, "new_bonds_angstrom": {"Si18–O201": 1.66, "N133–Sb237": 2.07, "O210–Sb237": 1.97, "O225–Sb237": 1.94}, "broken_bonds_angstrom": {"Si7–Si18": 2.72}}, {"eV_higher": 0.1, "net_spin_moment_mu_B": 0, "new_bonds_angstrom": {"Si7–Sb237": 2.66, "Si18–O201": 1.63, "N133–Sb237": 2.07, "O210–Sb237": 2.16, "O225–Sb237": 2.0}, "broken_bonds_angstrom": {"Si7–Si18": 3.14}}, {"eV_higher": 0.47, "net_spin_moment_mu_B": 0, "new_bonds_angstrom": {"Si17–O201": 1.68, "N133–Sb237": 2.07, "O210–Sb237": 1.99, "O225–Sb237": 1.95}, "broken_bonds_angstrom": {"Si7–Si17": 2.69}}, {"eV_higher": 0.65, "net_spin_moment_mu_B": 0, "new_bonds_angstrom": {"Si7–Sb237": 2.69, "Si17–O201": 1.64, "N133–Sb237": 2.18, "O210–Sb237": 2.05, "O225–Sb237": 2.02}, "broken_bonds_angstrom": {"Si7–Si17": 3.13}}]}}], "agreement_of_the_functionals": {"formation_energies_of_one_sign": "3 of 3"}, "run_times": ["r²SCAN relaxation in our DFT code, 27 runs (236 atoms): 60 to 542 s each on 16 vCPUs (AMD EPYC, AMD EPYC 9755, Intel Xeon, Intel Xeon 6975P-C).", "search of the defect's forms with the learned potential PET-MAD, 2 runs (236 atoms): 154 to 545 s each on 16 vCPUs (AMD EPYC, Intel Xeon).", "r²SCAN single point with a search for lower states in our DFT code, 5 runs (236 atoms): 93 to 343 s each on 16 vCPUs (AMD EPYC, AMD EPYC 9755, Intel Xeon, Intel Xeon 6975P-C).", "r²SCAN rough single points on the proposed forms in our DFT code, 8 runs (236 atoms): 25 to 214 s each on 16 vCPUs (AMD EPYC, Intel Xeon, Intel Xeon 6975P-C).", "relaxations with a learned potential, and not DFT, 6 runs (236 atoms): 7 to 15 s each on one shared H100.", "HSE06 relaxation in our DFT code, 7 runs (236 atoms): 190 to 1,102 s each on 16 vCPUs (AMD EPYC, Intel Xeon, Intel Xeon 6975P-C).", "HSE06 single point with a search for lower states in our DFT code (236 atoms): 29 s on one H200.", "HSE06 single point with a search for lower states in our DFT code, 6 runs (236 atoms): 30 to 38 s each on one H100.", "HISS single point with a search for lower states in our DFT code, 3 runs (236 atoms): 45 to 62 s each on one H100.", "HISS single point with a search for lower states in our DFT code (236 atoms): 48 s on one H200.", "TASK single point with a search for lower states in our DFT code, 3 runs (236 atoms): 12 to 13 s each on one H100.", "TASK single point with a search for lower states in our DFT code (236 atoms): 90 s on 16 vCPUs (AMD EPYC).", "r²SCAN relaxation in our DFT code (236 atoms): 13 s on one H100.", "HSE06 relaxation in our DFT code (472 atoms): 36 s on one H200.", "HSE06 relaxation in our DFT code, 3 runs (472 atoms): 33 to 64 s each on one H100."]}